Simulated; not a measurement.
{"formula": "Mo4InGaC2", "space_group": "P-6m2", "property": "optical response and colour of a metal", "method": {"name": "r²SCAN", "program": "dft", "known_error": "In our tests on 21 metals, its reflectance near 633 nm missed the measured one by 4 percentage points in the median, but by 19 to 28 in copper, TiN and AuAl₂, and in an earlier test by 38 in VN."}, "notes": ["The spectrum is that of independent particles, without local fields or spin–orbit coupling. The free electrons' damping isn't calculated, but taken as 0.1 eV. The transitions between bands are smeared by 0.1 eV, and their lifetimes, which would smooth peaks and dips, are left out.", "A reflectance is a flat surface's at normal incidence, and the colour is that of its mirror reflection in daylight. They and ε are means over polarisations. The film is free-standing and has that mean ε, and the sunlight is AM1.5G. The sphere is far smaller than the wavelength, and a value for a range is a mean over photon energy. The dip is the lowest clear local minimum from 390 to 750 nm, and its place is only rough.", "The lowest plasmon is taken as the first energy at which ε₁ rises through zero with an ε₂ under 2, or under 5 if that zero is sharp. The strongest peak of energy loss can lie far higher. Over 8 eV ε₁ often grazes zero, so the plasmon can be many eV wide, and another zero could have counted. Its energy hasn't been tested against measurement."], "structure": {"cell": {"a": 3.094, "c": 13.443}, "sites": [["Mo", "2g", 0, 0, 0.3463], ["Mo", "2h", "1/3", "2/3", 0.1771], ["In", "1a", 0, 0, 0], ["Ga", "1d", "1/3", "2/3", 0.5], ["C", "2i", "2/3", "1/3", 0.2603]], "relaxed_in": "r²SCAN", "starting_structure": "a calculated one from the Open Quantum Materials Database"}, "values": {"unscreened_plasma_energy_of_free_electrons_eV": 4.65, "least_unscreened_plasma_energy_over_polarisations_eV": 1.81, "polarisation_of_plasmon_and_onset": "across c", "lowest_plasmon_eV": 19.37, "interband_onset_eV": null, "reflectance_percent": {"450 nm": 48, "550 nm": 41, "633 nm": 51, "650 nm": 54}, "permittivity_at_633_nm": {"ε1": 1.9, "ε2": 13}, "dip_in_reflectance": {"wavelength_nm": 550, "reflectance_percent": 41}, "interband_ε2": {"0.5 eV": 52, "0.75 eV": 46, "1 eV": 33, "1.25 eV": 26, "1.5 eV": 23, "2 eV": 13, "3 eV": 18, "5 eV": 9.5}, "colour_CIELAB": {"L*": 72, "a*": 7, "b*": -4, "C*": 8}, "sunlight_absorbed_by_an_opaque_piece_percent": 44, "daylight_through_a_10_nm_film_percent": 30, "width_of_hyperbolic_range_eV": 0.0, "absorption_of_a_small_sphere_in_water_um2_per_um3": {"400 to 700 nm": 12, "700 to 1350 nm": 5.1}, "mean_interband_ε2_from_800_to_2500_nm": 34}, "ground_state": {"method": "r²SCAN", "program": "dft", "energy_above_hull_meV_per_atom": 78, "magnetic_order": "none"}, "notes_on_the_results": {"notes": ["The free electrons' plasma energy is 4.65 eV (5.5 across c and 1.8 along c). The plasmon is given for light polarised across c, where the crystal conducts best. That polarisation's ε₁ first rises through zero at 2.11 eV, but with an ε₂ of 10 that is too damped to count as a plasmon. The lowest zero that is sharp, or has little loss, is the plasmon at 19.37 eV.", "Up to 8 eV, the mean ε₂ of the transitions between bands has local peaks of 20 at 2.8 eV and 15 at 6.0 eV. For light polarised across c, the ε₂ of the transitions between bands is already over 1 at 0.3 eV, the lowest energy that is looked at, so no onset is given. A clear window, in which it stays under 1 just above the plasmon, is looked for only where the plasmon lies under 5 eV.", "At 633 nm, by axis, ε is −4.4 + 12i across c and 15 + 16i along c. Depending on the polarisation, it reflects 54% across c and 46% along c, a contrast of 9 points by the unrounded values.", "Between 0.5 and 5 eV, a small sphere of it in water absorbs with its most prominent peak at 4.96 eV, where its cross-section for each volume is 44 μm² per μm³ and ε is −0.27 + 9.6i for the polarisation that absorbs most. The sphere's plasmon needs ε₁ near −3.5 and a small ε₂.", "From 1.20 eV to 2.11 eV, ε₁ is negative for one polarisation and positive for another, and that is the widest of several such stretches. But to count as hyperbolic it has to be larger in size than ε₂ in both, and no such range is 0.05 eV wide. Within that stretch it comes nearest at 1.80 eV, where ε is −9.8 + 17i across c and 11 + 16i along c."]}, "run_times": {"this_property": ["r²SCAN single point with independent-particle optics (8 atoms, 784 k-points, 103 bands, k·p interpolation between the k-points): 64 s on 4 vCPUs (AMD EPYC)."]}}